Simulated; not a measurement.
{"formula": "BaAu2SnTe4", "space_group": "I222", "property": "infrared spectrum", "method": {"name": "r²SCAN+rVV10, from the harmonic vibrations at Γ and the Born charges, with the response to a field in r²SCAN", "program": "dft", "known_error": "In our tests of r²SCAN on 200 measured infrared and Raman lines of 41 crystals, half of the frequencies were within 1.6% and nine in ten within 7%, soft ones worst, but no intensity was compared with a measurement."}, "notes": ["By symmetry, the optical modes are 4A, seen in Raman spectra alone; and 5B1 + 6B2 + 6B3, seen in both Raman and infrared spectra.", "Only a few kinds of bond are examined in naming a mode's motion, so it may also stretch others.", "The lines are at their harmonic, transverse frequencies. Stability away from Γ wasn't calculated. Intensities are areas, averaged over directions and for a mole of the formula as it's written. A relative one has the largest as 100, and is null where symmetry forbids the line. Brackets give the direction of the field that is absorbed. Only the main shares of the kinetic energy are given.", "The remaining notes are on the crystal's structure and ground state.", "The ground state's two gaps alone don't show whether spin–orbit coupling has inverted the bands.", "Without spin–orbit coupling, a narrow gap in r²SCAN+rVV10 of a compound of Sb, Te, Hg or Tl can be too wide as well as too narrow."], "caution": "Some of these results are doubtful; see the notes after them.", "values": {"infrared_active_lines": 17, "strongest_line_cm-1": null}, "structure": {"cell": {"a": 7.363, "b": 8.464, "c": 8.786}, "sites": [["Ba", "2a", 0, 0, 0], ["Au", "4j", 0, 0.5, 0.167], ["Sn", "2c", 0, 0, 0.5], ["Te", "8k", 0.2199, 0.1892, 0.3184]], "relaxed_in": "r²SCAN+rVV10", "starting_structure": "a calculated one from the Alexandria database"}, "ground_state": {"method": "r²SCAN+rVV10", "program": "dft", "energy_above_hull_meV_per_atom": 37, "magnetic_order": "none"}, "notes_on_the_results": {"notes": ["In r²SCAN+rVV10 the gap is only 0.09 eV, under our limit of 0.1 eV, below which the response to a field may not be converged. So the spectrum's numbers are only as calculated, and none but the number of lines counts as a value.", "The Born charges, as means over directions and each element's atoms, are 2.83 for Ba, 0.50 for Au, 2.70 for Sn and −1.63 for Te. A line's dipole needn't follow from the mean Born charges, since their principal values run from 0.04 to 1.12 for Au, from 1.90 to 3.56 for Sn and from −2.15 to −1.30 for Te.", "The lowest frequency is too near zero to tell whether the crystal would distort, since for such a vibration a real one under 20 cm⁻¹ can't be told from an imaginary one.", "Spin–orbit coupling may invert the bands, and these values, which leave it out, could then be far off."]}, "run_times": {"this_property": ["r²SCAN+rVV10 finite-difference Γ-point phonons with their ground state, 2 runs (8 atoms): 1.7 min (144 k-points) and 5.3 min (576 k-points) on 16 vCPUs (AMD EPYC).", "r²SCAN DFPT permittivity and Born charges with their ground state (8 atoms, 144 k-points, further k-points of its own for the field's response): 1.9 min on 16 vCPUs (AMD EPYC).", "Together these used 2.4 vCPU-hours."]}}